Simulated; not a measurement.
{"formula": "MgVPd6", "space_group": "P4/mmm", "property": "orbital make-up of the electronic states", "method": {"name": "r²SCAN, with Löwdin's projections of the states", "program": "our DFT code", "known_error": "In our tests on 61 crystals, our DFT code and VASP agreed within 0.05 eV on a centre and 1 point on a share nine times in ten, but another choice of orbitals often changes a share by 10 to 60% of itself, and typically moves a centre by 0.1 eV, or by 0.3 for an early metal's d and 0.7 for a metal's p."}, "notes": ["Our DFT code projects the states on free atoms' orbitals, made orthogonal by Löwdin's method, and our own script averages over energy, so counts and shares are approximate.", "A shell's centre is the mean energy of the middle 80% of its filled states, over all its element's atoms, and its marks are the means around their 10% and 90% points. Its count includes its share of the bonds, so a formally empty shell has one too.", "Energies are from the Fermi level, and states are counted down to −12 eV, or −17 for V 3d. A shell may have gaps between its marks, so its centre is a mean and needn't be a level. Weight in a distant band can pull a mark far out, and the centre too.", "Densities of states are of both spins, and are converged to about 5%, except beside narrow peaks and in dips. Those at the Fermi level are averaged over about 0.1 eV, so beside a steep edge they take in its tail.", "The rest of the states lies in shells that aren't named, such as most elements' outer s, or in no orbital, as between the atoms. Most metals' empty p shells aren't projected on, so their neighbours' counts and shares take in part of that weight.", "The remaining notes are on the crystal's structure and ground state.", "r²SCAN can give a metal moments that are too large, or that the real one lacks, and can choose the wrong order."], "values": {"filled_shells": {"V 3d": {"electrons_per_atom": 3.7, "centre_eV": -2.17, "lower_mark_eV": -4.7, "upper_mark_eV": -0.4}, "Pd 4d": {"electrons_per_atom": 9.4, "centre_eV": -2.86, "lower_mark_eV": -4.8, "upper_mark_eV": -0.9}}, "states_at_the_fermi_level_per_eV_per_atom": 0.65, "mean_states_per_eV_per_atom_in_ranges_from_the_fermi_level": {"−1.5 to 0 eV": 1.11, "−0.3 to 0 eV": 0.9, "0 to 0.3 eV": 0.56, "0 to 1.5 eV": 0.6}, "shares_at_the_fermi_level_percent": {"Pd 4d": 69, "V 3d": 18, "the rest": 12}, "states_at_the_fermi_level_per_eV_per_atom_of_its_element": {"V 3d": 0.95, "Pd 4d": 0.6}}, "structure": {"cell": {"a": 3.896, "c": 7.802}, "sites": [["Mg", "1a", 0, 0, 0], ["V", "1b", 0, 0, 0.5], ["Pd", "1c", 0.5, 0.5, 0], ["Pd", "1d", 0.5, 0.5, 0.5], ["Pd", "4i", 0, 0.5, 0.259]], "relaxed_in": "r²SCAN", "starting_structure": "a calculated one from the Alexandria database"}, "ground_state": {"method": "r²SCAN", "program": "our DFT code", "energy_above_hull_meV_per_atom": 0, "magnetic_order": "antiferromagnetic"}, "notes_on_the_results": {"notes": ["Within 1.5 eV of the Fermi level the density of states, per eV and atom and averaged over about 0.1 eV, is highest (1.83) at the lower end of that range. Within 1.5 eV of the Fermi level it is lowest (0.48) at +0.95 eV."]}, "run_times": {"this_property": ["Our DFT code, r²SCAN single point with density of states (16 atoms, 245 k-points, 1,296-point k-mesh for the density of states, spin-polarised): 92 s on 16 vCPUs (AMD EPYC)."]}}